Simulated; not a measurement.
{"conductor": "ZrN (rock salt)", "boundary": "Σ13 (320)[001] symmetric tilt boundary", "disorientation_deg": 22.6, "series": ["The resistance of grain boundaries in ZrN (rock salt): symmetric tilt about [001]", "The resistance of the Σ13 (320)[001] symmetric tilt boundary in cubic conductors"], "method": "Landauer transmission at zero bias between two semi-infinite perfect crystals, from plane-wave PAW DFT in our DFT code, in r²SCAN, PBEsol and LAK (the meta-GGA of Lebeda, Aschebrock and Kümmel), all on one structure. The junction's potential comes from a slab of 154 atoms, with about 15 Å or more of each crystal, k-points that span 57 Å or more, Fermi–Dirac occupations at 300 K and no search for lower electronic states. Each crystal's potential comes from a bulk run of its own. The plane waves fade out smoothly around 510 eV in r²SCAN, 480 eV in PBEsol and 570 eV in LAK. The conductance per area, G, is averaged over the electrons' energies at 300 K, with the atoms at rest, and is summed over 284 inequivalent k-points in r²SCAN, which the program refined. With G₁ and G₂ the perfect crystals' ballistic conductances, the specific resistance is 1/G − (1/G₁ + 1/G₂)/2, a formula that takes the arriving electrons' directions to be randomised. 1 fΩ m² is 10⁻¹⁵ Ω m². In r²SCAN, PBEsol and LAK we left out the program's second self-consistent run, at 300 K and on refined k-points.", "structure_found_by": "The clean boundary is flat, ordered and at 0 K. 545 trials on interatomic potentials, ranked by the learned potential PET-MAD, proposed its forms, at the crystal's own composition. r²SCAN relaxed the best in a periodic bicrystal, whose boundaries are about 12 Å apart, and this is the lowest that ended soundly, or the simplest that ties with it. It was then set between two perfect crystals at r²SCAN's lattice, which were held at the offset of that bicrystal's grains, and r²SCAN relaxed the 19 Å between them again, in a slab with about 7 Å or more of each.", "tests": "On 15 ordered grain boundaries in 11 conductors, 25 Å of each crystal in the slab changed the resistance by at most 0.5%. Relaxing a region about 10 Å thicker around each of those boundaries changed its resistance by at most 2%. As a second code, SIESTA with TBtrans repeated 200 of our smaller ordered boundaries in PBEsol, on the same structures and by the same formula. Of those, 95 had a guest, and 183 were drawn at random. It gave no result on 2 more. Our DFT code's whole resistance differed from SIESTA's by a median 1.3%, and by at most 20%.", "lab_check": "We found no usable measurement of the resistance of a boundary or fault in such a compound. On elemental metals' clean boundaries this method missed its lab check, as in earlier studies, since real polycrystals resisted up to several times as much.", "doubts": ["Some of these results are doubtful; see the notes after them."], "results": {"r²SCAN": {"specific_resistance_fOhm_m2": 0.945, "conductance_per_fOhm_m2": 0.5449, "perfect_crystal's_ballistic_conductance_per_fOhm_m2": 1.12, "percent_of_channels_reflected": 51.5, "program's_estimate_of_the_k_sum's_error_in_the_conductance_percent": 0.9}, "PBEsol": {"specific_resistance_fOhm_m2": 0.896, "conductance_per_fOhm_m2": 0.5605, "perfect_crystal's_ballistic_conductance_per_fOhm_m2": 1.13, "percent_of_channels_reflected": 50.2, "program's_estimate_of_the_k_sum's_error_in_the_conductance_percent": 0.8}, "LAK": {"specific_resistance_fOhm_m2": 0.959, "conductance_per_fOhm_m2": 0.5404, "perfect_crystal's_ballistic_conductance_per_fOhm_m2": 1.12, "percent_of_channels_reflected": 51.9, "program's_estimate_of_the_k_sum's_error_in_the_conductance_percent": 0.9}}, "range_across_methods_as_percent_of_their_mean": 6.8, "resistivity_that_one_such_boundary_across_a_line_every_10_nm_would_add_uOhm_cm": {"r²SCAN": 9.45, "PBEsol": 8.96, "LAK": 9.59}, "copper_calculated_likewise": {"boundary": "Σ5 (210)[001] symmetric tilt boundary", "specific_resistance_fOhm_m2": {"r²SCAN": 0.142, "PBEsol": 0.14, "LAK": 0.146}, "this_boundary's_over_that": {"r²SCAN": 6.7, "PBEsol": 6.4, "LAK": 6.6}}, "the_boundary": {"about": "In r²SCAN, for the clean boundary in the periodic bicrystal. A bond joins unlike atoms within 2.87 Å. An atom is disturbed if its neighbours lie, as a root mean square, over a tenth of the shortest bond from their places in either grain.", "lattice_constants_A": [4.586, 4.586, 4.586], "energy_J_m2": 2.019, "excess_volume_A3_per_A2": 0.41, "repeat's_area_A2": 37.9, "the_boundary's_plane_is": "no mirror or glide plane", "disturbed_atoms_per_nm2": 42.2, "net_bonds_missing_per_nm2": 7.9, "shortest_distances_A": {"bicrystal": {"N–N": 2.86, "N–Zr": 2.13, "Zr–Zr": 2.91}, "bulk": {"N–N": 3.24, "N–Zr": 2.29, "Zr–Zr": 3.24}}}, "its_electrons": {"method": "r²SCAN", "percent_reflected_at_0.15_eV_below_the_Fermi_level_at_it_and_0.15_eV_above": [52, 51, 51], "least_and_most_Bader_charge_e": {"between_the_crystals": {"N": [-1.98, -1.84], "Zr": [1.68, 2.07]}, "in_the_lower_crystal": {"N": -1.98, "Zr": 1.99}}}, "structure": {"repeat_in_the_plane_A": [[4.5859, 0.0, 0.0], [2.2929, 8.2673, 0.0]], "lower_crystal": {"fills_the_heights_below_A": 2.889, "vectors_A": [[-4.5859, 0.0, 0.0], [-2.2929, -8.2673, 0.0], [0.0, 3.1797, 0.6359]], "atoms_A": [["Zr", 5.732, 4.154, 6.387], ["N", 8.025, 3.518, 9.567]]}, "atoms_between_A": [["N", 3.439, 4.789, 3.206], ["Zr", 5.732, 4.796, 3.23], ["N", 3.439, 7.971, 3.846], ["Zr", 5.732, 7.963, 3.851], ["N", 1.146, 2.864, 4.454], ["Zr", 3.439, 2.886, 4.47], ["N", 5.732, 6.093, 5.13], ["Zr", 3.439, 6.07, 5.109], ["N", 3.439, 0.972, 5.759], ["Zr", 1.146, 0.978, 5.755], ["Zr", 1.146, 4.157, 6.32], ["N", 3.439, 4.159, 6.375], ["N", 3.439, 7.366, 7.046], ["Zr", 5.732, 7.329, 7.065], ["N", 1.146, 2.216, 7.625], ["Zr", 3.439, 2.253, 7.646], ["Zr", 3.439, 5.449, 8.241], ["N", 5.732, 5.467, 8.286], ["N", 3.439, 0.329, 9.004], ["Zr", 1.146, 0.331, 9.045], ["Zr", 1.146, 3.544, 9.429], ["N", 3.439, 3.487, 9.483], ["N", 3.439, 6.827, 10.325], ["Zr", 5.732, 6.861, 10.563], ["Zr", 3.439, 1.71, 10.887], ["N", 1.146, 1.657, 10.908], ["Zr", 3.439, 4.859, 11.181], ["N", 5.732, 4.824, 11.195], ["N", 5.732, 8.185, 12.483], ["Zr", 3.439, 8.14, 12.546], ["N", 3.439, 3.09, 12.623], ["Zr", 1.146, 3.137, 12.633], ["N", 5.732, 4.762, 14.05], ["Zr", 3.439, 4.819, 14.095], ["Zr", 3.439, 1.556, 14.247], ["N", 1.146, 1.589, 14.325], ["N", 3.439, 6.764, 14.967], ["Zr", 5.732, 6.63, 15.082], ["N", 3.439, 3.389, 15.743], ["Zr", 1.146, 3.453, 15.804], ["Zr", 1.146, 0.281, 16.217], ["N", 3.439, 0.328, 16.264], ["N", 5.732, 5.41, 16.972], ["Zr", 3.439, 5.407, 17.034], ["Zr", 3.439, 2.19, 17.606], ["N", 1.146, 2.157, 17.628], ["N", 3.439, 7.33, 18.224], ["Zr", 5.732, 7.303, 18.233], ["N", 3.439, 4.108, 18.899], ["Zr", 1.146, 4.127, 18.895], ["N", 3.439, 0.935, 19.515], ["Zr", 1.146, 0.931, 19.517], ["N", 5.732, 6.033, 20.156], ["Zr", 3.439, 6.027, 20.148], ["N", 1.146, 2.85, 20.78], ["Zr", 3.439, 2.837, 20.784], ["N", 3.439, 7.915, 21.426], ["Zr", 5.732, 7.934, 21.405]], "upper_crystal": {"fills_the_heights_above_A": 21.737, "vectors_A": [[4.5859, 0.0, 0.0], [2.2929, 8.2673, 0.0], [0.0, -3.1797, 0.6359]], "atoms_A": [["Zr", 1.146, 4.113, 18.875], ["N", -1.146, 4.749, 22.055]]}}, "notes_on_the_results": {"doubts": ["In the transmission's longer slab r²SCAN leaves a force of 0.25 eV/Å on a relaxed atom."]}, "run_times": ["r²SCAN relaxation between two leads, in our DFT code (102 atoms): 280 s on 32 vCPUs (AMD EPYC).", "r²SCAN transmission in our DFT code (154 atoms): 77 s on one H100.", "PBEsol transmission in our DFT code (154 atoms): 67 s on one H100.", "LAK transmission in our DFT code (154 atoms): 89 s on one H100."]}